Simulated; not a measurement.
{"formula": "PbSnS3", "space_group": "Pnma", "property": "lattice thermal conductivity", "of": {"temperature_K": 600}, "method": {"name": "the phonons' Boltzmann equation with three-phonon, four-phonon and isotope scattering, and wave-like tunnelling between branches, on forces from r²SCAN+rVV10", "program": "The DFT code, phono3py 4.13 and FourPhonon 1.3, with our own scripts for the force constants", "known_error": "In our test of r²SCAN near 300 K on 7 crystals with such strongly damped phonons, it was typically a factor of 1.4 from the measured value, and mostly too low."}, "notes": ["The crystal is taken as perfectly ordered, and any mixing of its elements on one kind of site, as in a solid solution, would usually lower the conductivity, and greatly if their masses differ widely.", "The conductivity is a mean over directions, for the perfect lattice as it is at 0 K, whether or not that survives to this temperature.", "The force constants were fitted to the forces in 70 randomly displaced supercells, with Born charges found by perturbation theory with r²SCAN.", "The strongest bonds set the cubic forces' share, which says little of a loosely held atom.", "The carriers' medians are weighted by the heat that each mode carries, and that of the free path needn't be the product of the other two. These medians follow whichever modes still carry the heat, so more scattering can raise them.", "The carriers' speed along a direction is only its part that way, and the figures that name no direction are of the mean.", "Branches are counted from the lowest at each wavevector.", "The phonons' mesh has 315 wavevectors, and a listed mode's share of the heat is that of all its equivalent wavevectors together. The modes nearest Γ also stand for the longer waves that the mesh misses, so their shares, and those of the lowest frequencies, depend on the mesh.", "Tunnelling between branches is in the conductivity, and is left out of the shares of the heat and of the medians.", "Wavevectors q are in the reciprocal axes of the conventional cell.", "The vibrations are calculated without spin–orbit coupling, which can shift them with such heavy atoms."], "caution": "Some of these results are doubtful; see the notes after them.", "values": {"conductivity_W_per_m_K": 0.92, "conductivity_by_axis_W_per_m_K": {"a": 0.56, "b": 1.6, "c": 0.58}, "isotopically_pure_conductivity_W_per_m_K": 0.93, "conductivity_in_100_nm_grains_W_per_m_K": 0.79, "conductivity_by_axis_within_one_100_nm_grain_W_per_m_K": {"a": 0.48, "b": 1.4, "c": 0.49}, "frequency_below_which_heat_is_carried_in_100_nm_grains_cm-1": {"50%": 43, "90%": 144}, "percent_of_heat_by_the_lowest_three_branches_in_100_nm_grains": 41, "lattice_thermal_diffusivity_mm2_per_s": 0.53, "isochoric_heat_capacity_MJ_per_m3_K": 1.73, "heat_carriers": {"median_free_path_nm": 8.6, "median_speed_km_per_s": 1.7, "median_lifetime_ps": 5.0, "percent_of_heat_capacity_that_carries_half_the_heat": 1.1}, "heat_carriers_along_the_best_direction": {"median_speed_km_per_s": 1.4, "median_lifetime_ps": 4.1, "percent_of_heat_capacity_that_carries_half_the_heat": 1.5}, "heat_carriers_along_the_worst_direction": {"median_speed_km_per_s": 1.2, "median_lifetime_ps": 13, "percent_of_heat_capacity_that_carries_half_the_heat": 0.17}, "frequency_below_which_heat_is_carried_cm-1": {"50%": 32, "90%": 131}, "percent_of_heat_by_frequency_cm-1": {"0 to 25": 38, "25 to 50": 24, "50 to 75": 13, "75 to 100": 8, "100 to 125": 7, "125 to 150": 3, "150 to 175": 1, "175 to 200": 1, "200 to 225": 2, "over 225": 3}, "percent_of_heat_by_branch": {"1": 20, "2": 17, "3": 13, "4": 3, "5": 5, "6": 1, "7 to 60": 41}, "modes_that_carry_the_most_heat": [{"branch": 3, "at": "q = (0, 1/15, 0)", "equivalent_wavevectors": 2, "frequency_cm-1": 23, "speed_km_per_s": 3.8, "lifetime_ps": 28, "percent_of_heat": 5.3}, {"branch": 1, "at": "q = (1/7, 1/15, 1/3)", "equivalent_wavevectors": 8, "frequency_cm-1": 19, "speed_km_per_s": 1.8, "lifetime_ps": 18, "percent_of_heat": 2.6}, {"branch": 1, "at": "q = (1/7, 1/15, 0)", "equivalent_wavevectors": 4, "frequency_cm-1": 14, "speed_km_per_s": 1.9, "lifetime_ps": 33, "percent_of_heat": 2.6}, {"branch": 1, "at": "q = (0, 1/15, 0)", "equivalent_wavevectors": 2, "frequency_cm-1": 11, "speed_km_per_s": 1.9, "lifetime_ps": 53, "percent_of_heat": 2.4}, {"branch": 2, "at": "q = (0, 0, 1/3)", "equivalent_wavevectors": 2, "frequency_cm-1": 15, "speed_km_per_s": 1.7, "lifetime_ps": 35, "percent_of_heat": 2.0}, {"branch": 2, "at": "q = (1/7, 1/15, 1/3)", "equivalent_wavevectors": 8, "frequency_cm-1": 22, "speed_km_per_s": 1.8, "lifetime_ps": 13, "percent_of_heat": 2.0}, {"branch": 3, "at": "q = (1/7, 0, 0)", "equivalent_wavevectors": 2, "frequency_cm-1": 14, "speed_km_per_s": 2.4, "lifetime_ps": 30, "percent_of_heat": 2.0}, {"branch": 2, "at": "q = (1/7, 1/15, 0)", "equivalent_wavevectors": 4, "frequency_cm-1": 14, "speed_km_per_s": 1.7, "lifetime_ps": 28, "percent_of_heat": 1.8}], "heat_capacity_weighted_anharmonic_linewidth_percent_of_frequency": 6.0, "cubic_forces_at_classical_thermal_displacements_percent_of_harmonic": 24, "four_phonon_percent_of_heat_carrying_phonons_scattering": 15, "tunnelling_percent_of_conductivity": 22}, "structure": {"cell": {"a": 8.783, "b": 3.811, "c": 14.06}, "sites": [["Pb", "4c", -0.0054, 0.25, 0.1729], ["Sn", "4c", 0.1683, 0.25, 0.552], ["S", "4c", 0.0181, 0.25, 0.3947], ["S", "4c", 0.1598, 0.25, 0.9928], ["S", "4c", 0.2852, 0.25, 0.7132]], "relaxed_in": "r²SCAN+rVV10", "starting_structure": "a calculated one from the Materials Project"}, "ground_state": {"method": "r²SCAN+rVV10", "program": "dft", "energy_above_hull_meV_per_atom": 0, "magnetic_order": "none"}, "notes_on_the_results": {"notes": ["The conductivity would be 17% higher without four-phonon scattering, and 2% lower in the relaxation-time approximation.", "Our own correction for the longest sound waves, which phono3py's mesh samples poorly, gives 11% of the conductivity.", "The grains' walls are taken to scatter every phonon. The conductivity in grains includes 0.20 W/(m K) of tunnelling, which was calculated again with the walls' scattering added to the modes' widths. The values by axis within one grain include tunnelling.", "Tunnelling isn't calculated again for the mean values without four-phonon scattering and with one isotope of each element, but is held at 0.20 W/(m K).", "By the fitted force constants, the lowest optical mode at Γ is 31 cm⁻¹, moving the atoms mostly along b, with 58% of its kinetic energy on Pb, 26% on Sn and 16% on S; and the lowest mode of the waves that double the cell, at q = (0, 0, 1/2), is 21 cm⁻¹, moving the atoms mostly along a, with 52% of its kinetic energy on Pb, 28% on Sn and 20% on S. Under 40 cm⁻¹ the fit can be off by tens of cm⁻¹, and can hide a weak instability. A mode can be low because its atoms are heavy, so these shares needn't show which atom is held most loosely.", "At 600 K its phonons are strongly damped. Heat then also shifts their frequencies, which is left out, and can change the value by a third or more.", "A separate calculation of its harmonic spectrum, by frozen waves, found no imaginary mode at its own wavevectors.", "The remaining notes are on the crystal's structure and ground state.", "Learned potentials relaxed some other structures of this formula and put them higher, and DFT didn't calculate them, so one may still be lower.", "Spin–orbit coupling narrows the gap in r²SCAN+rVV10 little, if at all. In our tests on such compounds of Pb, Bi or Po, that gap was typically 20 to 30% narrower than HSE06's, which may itself be too wide."]}, "run_times": {"this_property": ["Drawing of randomly displaced supercells: 2 s on 4 vCPUs (AMD EPYC).", "r²SCAN+rVV10 single point, 74 runs: from 12 s (60 atoms, 5 k-points) to 52 s (100 atoms, 12 k-points) on 16 vCPUs (AMD EPYC), summing to 28 min.", "r²SCAN DFPT permittivity and Born charges with their ground state (20 atoms, 48 k-points, further k-points of its own for the field's response): 2.6 min on 4 vCPUs (AMD EPYC).", "phono3py and FourPhonon, phonon Boltzmann transport with three-phonon scattering and randomly sampled four-phonon processes, after a fit of force constants to given forces (20 atoms, 315 three-phonon q-points): 3.4 min on 16 vCPUs (Intel Xeon).", "Together these used 8.6 vCPU-hours."]}}